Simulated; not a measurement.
{"formula": "BiCuMg30O32", "space_group": "P4/mmm", "property": "orbital make-up of the electronic states", "method": {"name": "r²SCAN, with Löwdin's projections of the states", "program": "our DFT code", "known_error": "In our tests on 61 crystals, our DFT code and VASP agreed within 0.05 eV on a centre and 1 point on a share nine times in ten, but another choice of orbitals often changes a share by 10 to 60% of itself, and typically moves a centre by 0.1 eV, or by 0.3 for an early metal's d and 0.7 for a metal's p."}, "notes": ["Our DFT code projects the states on free atoms' orbitals, made orthogonal by Löwdin's method, and our own script averages over energy, so counts and shares are approximate.", "A shell's centre is the mean energy of the middle 80% of its filled states, over all its element's atoms, and its marks are the means around their 10% and 90% points. Its count includes its share of the bonds, so a formally empty shell has one too.", "What a shell has below the lowest energy that is counted, as in the 2s bands of N, O and F, is left out, so its count can be short.", "Energies are from the valence-band top, and states are counted down to −12 eV, or −17 for Bi 6s. A shell may have gaps between its marks, so its centre is a mean and needn't be a level. Weight in a distant band can pull a mark far out, and the centre too.", "The shares of the highest filled and the lowest empty state are means over any states that are degenerate with them. Those within 0.3 eV can differ, since a flatter band nearby can outweigh that state.", "These states are calculated without spin–orbit coupling, which would split Bi 6p.", "The remaining notes are on the crystal's structure and ground state.", "r²SCAN binds monovalent Cu in oxides too weakly against divalent Cu and the metal, by about 0.1 eV for each Cu atom in our test against measurement. So it makes Cu₂O unstable against CuO and Cu, though the real one is stable.", "r²SCAN puts Cu's and Ag's filled d levels too high, so such a compound's gap is typically 0.8 to 1.5 eV too narrow, and can close.", "With spin–orbit coupling a gap in r²SCAN is usually too narrow, so it needn't be nearer the real one than the gap without."], "caution": "Some of these results are doubtful; see the notes after them.", "structure": {"cell": {"a": 8.514, "c": 8.513}, "sites": [["Bi", "1a", 0, 0, 0], ["Cu", "1c", 0.5, 0.5, 0], ["Mg", "1b", 0, 0, 0.5], ["Mg", "1d", 0.5, 0.5, 0.5], ["Mg", "2e", 0, 0.5, 0.5], ["Mg", "2f", 0, 0.5, 0], ["Mg", "4j", 0.2608, 0.2608, 0], ["Mg", "4k", 0.252, 0.252, 0.5], ["Mg", "8s", 0.2586, 0, 0.2567], ["Mg", "8t", 0.2537, 0.5, 0.2488], ["O", "2g", 0, 0, 0.2672], ["O", "2h", 0.5, 0.5, 0.2642], ["O", "4i", 0, 0.5, 0.2545], ["O", "4l", 0.2658, 0, 0], ["O", "4m", 0.2516, 0, 0.5], ["O", "4n", 0.2388, 0.5, 0], ["O", "4o", 0.2483, 0.5, 0.5], ["O", "8r", 0.2493, 0.2493, 0.2492]], "relaxed_in": "r²SCAN", "starting_structure": "a calculated one from the Materials Project"}, "values": {"filled_shells": {"Bi 6s": {"electrons_per_atom": 1.7, "centre_eV": -9.92, "lower_mark_eV": -12.6, "upper_mark_eV": -2.2}, "Bi 6p": {"electrons_per_atom": 1.4, "centre_eV": -7.67, "lower_mark_eV": -8.1, "upper_mark_eV": -5.7}, "Cu 3d": {"electrons_per_atom": 9.9, "centre_eV": -0.64, "lower_mark_eV": -2.6, "upper_mark_eV": 0.0}, "O 2p": {"electrons_per_atom": 5.5, "centre_eV": -5.41, "lower_mark_eV": -7.4, "upper_mark_eV": -4.1}}, "shares_within_0.3_eV_of_the_valence_band_top_percent": {"Cu 3d": 83, "O 2p": 14, "the rest": 3}, "shares_within_0.3_eV_of_the_conduction_band_bottom_percent": {"O 2p": 9, "Bi 6p": 8, "Bi 6s": 2, "the rest": 81}, "shares_of_the_highest_filled_state_percent": {"Cu 3d": 83, "O 2p": 15, "the rest": 2}, "shares_of_the_lowest_empty_state_percent": {"O 2p": 4, "Bi 6s": 3, "the rest": 94}}, "ground_state": {"method": "r²SCAN", "program": "our DFT code", "energy_above_hull_meV_per_atom": 70, "magnetic_order": "none"}, "notes_on_the_results": {"notes": ["The rest of the states lies in shells that aren't named, such as most elements' outer s, or in no orbital, as between the atoms. At the conduction-band bottom it is so large that the named shells are a poor description. Most metals' empty p shells aren't projected on, so their neighbours' counts and shares take in part of that weight.", "The remaining notes are on the crystal's structure and ground state.", "The ground state's band edges weren't searched for again with spin–orbit coupling, so its gap with that may be too wide."]}, "run_times": {"this_property": ["Our DFT code, r²SCAN single point with density of states (64 atoms, 3×3×3 k-mesh, 7×7×7 k-mesh for the density of states): 2.0 min on 16 vCPUs (Intel Xeon)."]}}